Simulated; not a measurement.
{"material": "amorphous SiO₂/largely crystalline HfO₂ with an oxide layer of 75% Zr and 25% Mg", "family": "dipole layers between amorphous silica and largely crystalline hafnia", "design": {"dopant": "Mg", "codopant": "Zr", "share": 75}, "added_cations_1e14_per_cm2": {"Mg": 1.81, "Zr": 5.44}, "method": "Learned potentials made this structure. NEP89 quenched the two films, and PET-MAD relaxed them, and then, with every mass set to 25 u, melted the middle of the stack at 5000 K, held it at 3200 K for 4.5 ps, cooled it to 1400 K in 9 ps and then to 100 K, and relaxed it. r²SCAN at 500 eV (PAW, Γ point, dipole correction) then relaxed it for up to 12 steps, towards 0.12 eV/Å. Atoms tagged 0 stayed where the potentials put them, and those tagged 2 moved as one body. The undoped stacks' and crystalline oxides' values were calculated beforehand in the DFT code, with the same PAW files. A threshold shift is the vacuum step of a blank, which is the same stack with a layer of HfO₂, less this stack's.", "check_against_measurements": "This method missed its check: for six elements, differences between mean shifts were 0.32 V off, where 0.25 was allowed and predicting no change gives 0.44. That supports a large change's direction, and not its size. The other quantities are unchecked. No measured shift was compared for Zr.", "limits": "There is no silicon channel, gate metal or fixed charge, and the layer was put at the interface by hand. The potentials have no explicit long-range electrostatics. PET-MAD's energies favour large dipoles more than r²SCAN's do, so it probably exaggerates differences between layers. The slab's free faces can set its gap. The melt's height is fixed by an assumed volume for each oxide, which the added thickness mostly repeats.", "note": "This is one small glass. Its step scatters from glass to glass by 0.6 to 1.2 V, depending on the layer, so only the mean of many is a prediction. A state's shares are as the DFT code divides it among the atoms, and another division would give other shares.", "zero_of_the_shifts": "The blank only adds HfO₂ to HfO₂, which should shift nothing, yet its vacuum step lies 0.26 ± 0.05 V from that of the stack with no layer, for an unknown cause. So the zero of these shifts is unsure by about that much, and those from the blank were mostly more negative than the measured ones. This layer's mean shift is negative from the blank and positive from the stack with no layer, so the calculation doesn't show which way it moves a threshold.", "threshold_shift_of_all_cells_V": {"mean": -0.092, "standard_error": 0.061, "cells": 128, "mean_from_the_stack_with_no_layer": 0.173}, "r2SCAN": {"vacuum_step_hafnia_less_silica_eV": -0.708, "slab_gap_eV": 4.102, "highest_filled_state_shares": {"Si": 0.0, "O": 0.94, "Hf": 0.05, "Zr": 0.0, "Mg": 0.0}, "lowest_empty_state_shares": {"Si": 0.0, "O": 0.35, "Hf": 0.24, "Zr": 0.41, "Mg": 0.0}, "threshold_shift_V": -1.205, "largest_force_left_eV_per_angstrom": 0.049, "dopants": {"Mg": {"effective_coordination_number": 4.05, "oxygen_bond_angstrom": 1.983, "share_of_its_oxygens_on_Si": 0.75, "share_of_its_oxygens_on_Hf": 0.12}, "Zr": {"effective_coordination_number": 5.11, "oxygen_bond_angstrom": 2.084, "share_of_its_oxygens_on_Si": 0.36, "share_of_its_oxygens_on_Hf": 0.56}}, "Si_O_Si_bridges": 43, "oxygens_on_one_Si": 10, "O_O_bonds": 0}, "structure_from_the_learned_potentials": {"cell_angstrom": [10.5, 10.5, 29.0], "elements": "Si Si O O O O Si Si O Si Si Si O O Si O O O O O Si Si Si O Si Si O O Si Si O Si O O O O O Si Si O O O O O O O O O O O Si O Si O O O Si O O O Si O O O O O O O O Si Si O O O O O O O O Hf Hf O Hf Hf O O Hf O O Hf Hf O O O Hf O O O O O O O Hf O O Hf Hf Hf Hf O O Hf Hf O O O Hf Hf O O O O O O Hf O O Hf Hf O O O O Hf O O Hf O O O Hf O Hf O Zr O Zr Zr O Zr O O O O Mg Mg O O O O Zr O O O Zr O", "tags": "0101000101110111110101010110000011101111000110111011010110100001100110101222221122222221122112121212111111122221122122211121221212122111112211111111111111111111111111", "positions_angstrom": [[0.085, 1.847, 6.346], [1.015, 8.031, 9.306], [5.733, 1.923, 9.008], [1.502, 2.076, 11.29], [9.48, 2.924, 5.715], [9.494, 8.159, 6.286], [8.336, 3.964, 6.341], [1.379, 8.061, 12.478], [6.788, 7.422, 6.056], [3.125, 1.964, 10.92], [6.804, 2.154, 10.273], [4.006, 8.985, 13.339], [6.843, 3.628, 5.767], [8.346, 5.673, 10.314], [4.758, 6.878, 11.098], [4.759, 10.383, 13.204], [4.433, 8.254, 14.704], [10.319, 8.147, 12.878], [8.656, 5.58, 6.237], [5.113, 8.007, 17.672], [0.212, 9.227, 6.637], [0.404, 3.309, 11.405], [4.4, 2.756, 8.613], [5.668, 2.037, 14.201], [8.275, 7.118, 6.718], [8.814, 7.08, 9.759], [1.344, 8.547, 10.851], [4.267, 8.167, 5.274], [3.259, 9.254, 6.025], [3.869, 7.798, 8.393], [1.657, 8.867, 5.913], [5.261, 3.991, 6.028], [10.367, 0.656, 18.193], [8.218, 5.273, 12.835], [3.528, 4.684, 13.616], [4.216, 2.88, 5.403], [3.555, 5.791, 11.146], [5.257, 1.354, 12.792], [8.173, 5.395, 14.49], [3.527, 3.167, 9.894], [1.594, 2.156, 5.797], [10.28, 0.24, 6.15], [2.362, 7.375, 8.821], [4.81, 7.689, 9.697], [9.847, 9.581, 16.308], [8.092, 7.309, 8.338], [8.267, 1.767, 9.642], [3.174, 0.454, 10.471], [6.878, 3.658, 10.925], [3.715, 9.208, 7.595], [7.374, 5.115, 11.467], [8.606, 8.314, 10.822], [5.203, 6.975, 5.954], [6.107, 6.112, 11.494], [8.313, 3.641, 7.922], [6.819, 4.563, 14.808], [9.258, 9.14, 12.065], [0.012, 2.103, 7.947], [10.396, 6.906, 9.46], [4.516, 6.73, 7.393], [3.172, 1.799, 6.074], [5.078, 5.465, 5.328], [3.427, 1.845, 7.685], [1.367, 4.515, 11.874], [10.17, 3.533, 9.976], [3.462, 0.288, 5.517], [4.916, 3.97, 7.64], [4.495, 8.018, 12.173], [6.407, 1.253, 11.597], [9.313, 2.744, 8.816], [2.668, 5.318, 12.426], [0.502, 9.185, 8.255], [6.79, 9.521, 15.772], [4.187, 4.305, 21.913], [1.71, 2.549, 23.671], [4.519, 6.054, 23.724], [9.769, 2.547, 23.725], [1.71, 6.052, 23.671], [7.773, 1.07, 17.824], [9.288, 6.01, 18.541], [3.076, 9.551, 22.198], [6.959, 9.553, 23.669], [5.664, 7.8, 23.299], [0.413, 4.296, 23.3], [4.187, 0.802, 21.914], [1.659, 7.802, 21.712], [0.412, 7.798, 23.299], [2.466, 1.055, 18.021], [5.534, 5.913, 19.216], [0.415, 0.797, 23.3], [8.327, 9.55, 22.197], [0.191, 4.52, 17.914], [2.667, 7.824, 18.204], [9.439, 0.799, 21.913], [3.942, 2.475, 17.834], [6.909, 7.798, 21.712], [5.581, 2.847, 16.645], [1.71, 9.55, 23.671], [2.758, 9.703, 19.96], [6.961, 6.053, 23.672], [0.22, 2.665, 19.694], [5.464, 9.537, 19.679], [6.715, 4.224, 19.619], [5.479, 2.63, 19.37], [8.096, 4.295, 18.119], [1.332, 7.712, 19.67], [1.592, 4.297, 19.662], [3.076, 6.054, 22.198], [5.662, 0.8, 23.3], [4.518, 9.55, 23.724], [6.957, 2.55, 23.669], [3.688, 9.622, 18.087], [9.346, 9.35, 18.341], [9.77, 6.048, 23.722], [1.659, 4.301, 21.714], [0.255, 2.445, 16.506], [8.326, 2.548, 22.199], [8.326, 6.048, 22.197], [4.516, 2.554, 23.726], [0.234, 9.453, 19.874], [2.715, 2.498, 20.125], [10.417, 7.641, 18.132], [9.437, 4.296, 21.914], [7.999, 2.493, 20.048], [3.076, 2.553, 22.197], [6.909, 0.8, 21.713], [3.217, 4.263, 18.414], [5.661, 4.302, 23.301], [0.921, 0.399, 16.272], [6.906, 4.302, 21.715], [7.984, 6.054, 20.099], [1.659, 0.803, 21.713], [9.437, 7.799, 21.91], [6.491, 7.795, 19.501], [8.257, 1.51, 15.04], [2.757, 6.084, 20.06], [6.561, 0.792, 19.496], [3.06, 3.199, 16.028], [4.188, 7.802, 21.911], [9.769, 9.548, 23.724], [1.332, 0.84, 19.698], [0.206, 5.95, 19.985], [3.742, 6.163, 17.886], [7.989, 9.607, 19.913], [9.435, 2.598, 18.15], [8.357, 9.715, 13.277], [1.038, 4.345, 16.006], [4.88, 3.995, 15.07], [7.876, 7.677, 18.026], [9.421, 1.175, 13.482], [0.581, 0.73, 14.325], [1.966, 6.688, 12.982], [2.152, 5.781, 16.567], [4.026, 2.251, 12.236], [1.465, 0.045, 11.263], [8.572, 8.828, 15.042], [9.636, 5.017, 15.154], [4.926, 5.785, 16.235], [10.048, 10.494, 11.645], [2.538, 9.778, 16.404], [5.913, 7.642, 15.837], [9.833, 2.869, 12.514], [7.764, 6.977, 14.959], [5.119, 0.592, 17.69], [6.614, 1.079, 16.03], [2.365, 9.241, 13.049]]}, "structure_after_r2SCAN": {"cell_angstrom": [10.5, 10.5, 29.0], "elements": "Si Si O O O O Si Si O Si Si Si O O Si O O O O O Si Si Si O Si Si O O Si Si O Si O O O O O Si Si O O O O O O O O O O O Si O Si O O O Si O O O Si O O O O O O O O Si Si O O O O O O O O Hf Hf O Hf Hf O O Hf O O Hf Hf O O O Hf O O O O O O O Hf O O Hf Hf Hf Hf O O Hf Hf O O O Hf Hf O O O O O O Hf O O Hf Hf O O O O Hf O O Hf O O O Hf O Hf O Zr O Zr Zr O Zr O O O O Mg Mg O O O O Zr O O O Zr O", "tags": "0101000101110111110101010110000011101111000110111011010110100001100110101222221122222221122112121212111111122221122122211121221212122111112211111111111111111111111111", "positions_angstrom": [[0.085, 1.847, 6.346], [1.005, 8.026, 9.3], [5.733, 1.923, 9.008], [1.38, 2.163, 11.296], [9.48, 2.924, 5.715], [9.494, 8.159, 6.286], [8.336, 3.964, 6.341], [1.248, 8.158, 12.465], [6.788, 7.422, 6.056], [2.962, 1.982, 10.812], [6.787, 2.167, 10.265], [3.859, 9.02, 13.336], [6.843, 3.628, 5.767], [8.298, 5.678, 10.331], [4.619, 6.936, 11.074], [4.697, 10.379, 13.163], [4.138, 8.299, 14.728], [10.188, 8.267, 12.842], [8.656, 5.58, 6.237], [4.372, 8.021, 17.614], [0.212, 9.227, 6.637], [0.26, 3.37, 11.402], [4.4, 2.756, 8.613], [5.356, 2.115, 14.138], [8.275, 7.118, 6.718], [8.806, 7.06, 9.749], [1.244, 8.602, 10.831], [4.267, 8.167, 5.274], [3.259, 9.254, 6.025], [3.869, 7.798, 8.393], [1.657, 8.867, 5.913], [5.261, 3.991, 6.028], [9.671, 0.694, 18.01], [7.925, 5.29, 12.823], [3.386, 4.712, 13.417], [4.216, 2.88, 5.403], [3.355, 5.919, 11.039], [5.122, 1.371, 12.729], [7.76, 5.458, 14.444], [3.46, 3.193, 9.837], [1.594, 2.156, 5.797], [10.28, 0.24, 6.15], [2.362, 7.375, 8.821], [4.777, 7.786, 9.708], [9.286, 9.585, 16.175], [8.092, 7.309, 8.338], [8.258, 1.781, 9.658], [2.92, 0.488, 10.324], [6.777, 3.685, 10.842], [3.715, 9.208, 7.595], [7.22, 5.144, 11.393], [8.533, 8.307, 10.759], [5.203, 6.975, 5.954], [5.939, 6.102, 11.373], [8.313, 3.641, 7.922], [6.438, 4.614, 14.802], [9.106, 9.189, 11.991], [0.012, 2.103, 7.947], [10.39, 6.889, 9.457], [4.516, 6.73, 7.393], [3.172, 1.799, 6.074], [5.078, 5.465, 5.328], [3.427, 1.845, 7.685], [1.155, 4.631, 11.836], [10.122, 3.594, 9.934], [3.462, 0.288, 5.517], [4.916, 3.97, 7.64], [4.389, 8.021, 12.208], [6.394, 1.318, 11.642], [9.313, 2.744, 8.816], [2.482, 5.419, 12.321], [0.502, 9.185, 8.255], [6.334, 9.528, 15.751], [3.299, 4.324, 21.758], [0.822, 2.568, 23.515], [3.631, 6.073, 23.569], [8.881, 2.566, 23.57], [0.822, 6.071, 23.516], [7.128, 1.059, 17.725], [8.511, 6.022, 18.395], [2.188, 9.57, 22.042], [6.071, 9.572, 23.514], [4.776, 7.819, 23.144], [-0.475, 4.316, 23.145], [3.299, 0.821, 21.758], [0.771, 7.821, 21.557], [-0.476, 7.817, 23.144], [1.786, 1.077, 17.874], [4.735, 5.899, 19.102], [-0.473, 0.816, 23.145], [7.439, 9.569, 22.042], [-0.505, 4.594, 17.754], [1.911, 7.852, 18.083], [8.551, 0.818, 21.757], [3.267, 2.493, 17.593], [6.021, 7.817, 21.557], [5.032, 2.839, 16.564], [0.822, 9.568, 23.515], [1.929, 9.727, 19.817], [6.073, 6.072, 23.517], [-0.599, 2.699, 19.514], [4.642, 9.581, 19.582], [5.942, 4.226, 19.46], [4.668, 2.658, 19.208], [7.378, 4.29, 17.982], [0.514, 7.751, 19.502], [0.799, 4.318, 19.5], [2.188, 6.073, 22.042], [4.774, 0.819, 23.145], [3.63, 9.569, 23.569], [6.069, 2.568, 23.514], [2.972, 9.632, 17.974], [8.576, 9.447, 18.161], [8.882, 6.067, 23.567], [0.771, 4.32, 21.559], [-0.297, 2.482, 16.392], [7.438, 2.566, 22.043], [7.438, 6.068, 22.042], [3.628, 2.573, 23.57], [-0.594, 9.501, 19.7], [1.867, 2.536, 19.993], [9.577, 7.682, 17.994], [8.549, 4.315, 21.758], [7.143, 2.503, 19.922], [2.188, 2.572, 22.042], [6.021, 0.819, 21.558], [2.378, 4.249, 18.179], [4.773, 4.321, 23.146], [0.33, 0.403, 16.152], [6.018, 4.321, 21.559], [7.168, 6.094, 19.929], [0.771, 0.822, 21.557], [8.549, 7.818, 21.755], [5.683, 7.823, 19.37], [7.809, 1.434, 14.953], [1.937, 6.085, 19.881], [5.772, 0.825, 19.346], [2.556, 3.239, 15.8], [3.3, 7.821, 21.756], [8.881, 9.567, 23.569], [0.577, 0.883, 19.534], [-0.608, 5.981, 19.839], [3.009, 6.193, 17.745], [7.155, 9.567, 19.71], [8.757, 2.632, 17.909], [8.077, 9.718, 13.116], [0.49, 4.384, 15.92], [4.488, 4.069, 15.017], [6.996, 7.618, 17.772], [8.981, 1.241, 13.357], [0.114, 0.766, 14.206], [1.822, 6.774, 12.946], [1.593, 5.887, 16.303], [3.906, 2.195, 12.097], [1.247, 0.127, 11.211], [8.05, 8.89, 14.882], [9.201, 5.055, 15.096], [4.406, 5.79, 16.206], [9.829, 10.567, 11.557], [1.939, 9.786, 16.237], [5.536, 7.598, 15.968], [9.636, 2.924, 12.45], [7.348, 7.018, 14.891], [4.451, 0.588, 17.524], [6.08, 1.057, 15.908], [2.243, 9.344, 13.001]]}, "run_times": ["melt and quench of 2 cells with the learned potential PET-MAD, 64 runs (166 atoms): 2,265 to 5,915 s each on 4 vCPUs (AMD EPYC, Intel Xeon).", "r²SCAN relaxation, 128 runs (166 atoms): 116 to 1,186 s each on 16 vCPUs (AMD EPYC, Intel Xeon).", "HSE06 single point, 4 runs (166 atoms): 663 to 795 s each on 16 vCPUs (AMD EPYC, Intel Xeon)."]}